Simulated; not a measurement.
{"formula": "MnAlF5", "space_group": "Immm", "property": "band gap and magnetic moments under pressure", "method": {"name": "r²SCAN+U (U = 1.7 eV on Mn), from cells of slightly less and more volume with the shape and atoms relaxed, at 0 K", "program": "dft", "known_error": "In our tests of r²SCAN on nine mostly stiff crystals without moments, the gap's dE/d ln V was on average 1.0 eV from the measured one and its dE/dP 7 meV per GPa, though a soft crystal's error per GPa can be many times that, and those tests say nothing of a magnet's slopes."}, "notes": ["The remaining notes are on the crystal's structure and ground state.", "In our tests on five chlorides and bromides, the gap in r²SCAN with a U was up to 1.5 eV too narrow. We have tested no fluoride, whose gap may be several eV too narrow.", "r²SCAN+U can choose the wrong magnetic order, or give one to a crystal that really has none."], "caution": "Some of these results are doubtful; see the notes after them.", "structure": {"cell": {"a": 3.593, "b": 6.26, "c": 7.597}, "sites": [["Mn", "2a", 0, 0, 0], ["Al", "2c", 0.5, 0.5, 0], ["F", "2d", 0.5, 0, 0.5], ["F", "4h", 0, 0.2909, 0.5], ["F", "4i", 0, 0, 0.266]], "relaxed_in": "r²SCAN+U (U = 1.7 eV on Mn)", "starting_structure": "a calculated one from the Alexandria database"}, "values": {"gap_slope_with_pressure_meV_per_GPa": -16.7, "gap_slope_with_log_volume_eV": 1.73, "least_direct_gap_slope_with_log_volume_eV": 1.67, "log_moment_slope_with_log_volume": 0.04, "hydrostatic_bulk_modulus_GPa": 103}, "ground_state": {"method": "r²SCAN+U", "program": "dft", "energy_above_hull_meV_per_atom": 14, "band_gap_eV": 4.85, "magnetic_order": "antiferromagnetic"}, "notes_on_the_results": {"notes": ["With 2% less and more volume (steps of 0.02 in ln V), and the shape and atoms relaxed, in the same magnetic order, the pressure changes by +2.16 and −1.98 GPa, which is a bulk modulus of 103 GPa. Each 1% of volume changes a by 0.24%, b by 0.52% and c by 0.24%.", "The r²SCAN+U gap changes by −36 meV when squeezed and by +33 meV when stretched, so dE/d ln V is 1.73 eV and dE/dP is −16.7 meV per GPa.", "The least direct gap changes by −35 meV when squeezed and by +32 meV when stretched, so its dE/d ln V is 1.67 eV and its dE/dP is −16.2 meV per GPa.", "The integral of the spin density's size, which is 0.71 μB per atom, changes by −0.07% when squeezed and by +0.07% when stretched, so d ln m/d ln V is 0.04.", "Its elastic constants didn't settle whether the structure is mechanically stable, and these results are for it with its symmetry kept."]}, "run_times": {"this_property": ["r²SCAN+U relaxation in a fixed cell, 7 runs (14 atoms, 243 k-points, spin-polarised): from 11 s to 27 s (both of those: 3 steps) on 16 vCPUs, summing to 2.1 min.", "r²SCAN+U single point with band energies, 3 runs (14 atoms, 243 k-points, bands at 43 k-points, spin-polarised): 13 to 19 s each on 16 vCPUs (Intel Xeon), summing to 47 s.", "Together these used 46 vCPU-minutes."]}}